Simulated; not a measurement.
{"material": "amorphous Sr₀.₉Si₀.₁O₀.₉₄N₀.₁ on monolayer WS₂", "family": "amorphous insulators on monolayer channels", "design": {"channel": "WS2", "host": "Sr", "guest": "Si", "share": 0.1, "nitrogen": 0.1}, "what": "one cell of amorphous Sr₀.₉Si₀.₁O₀.₉₄N₀.₁", "formula": "Sr45N6O46Si5", "method": "Quenched from the melt with the learned potential PET-MAD, which also gave the vibrations, and relaxed with its cell in r²SCAN (our DFT code). The gap with vibrations is from one snapshot, so its difference from the gap at rest is noisy. A gap is at Γ. It passes over one filled level for every 20 anions, and up to as many empty ones that are spread over fewer than ten atoms. The optical permittivity is from r²SCAN in VASP.", "check_against_measurements": {"summary": "This method failed its check, against 20 barriers for holes by photoemission on MoS₂ and WS₂ of one or more layers. A change of insulator was 1.31 eV off (root mean square), where 0.5 was allowed and predicting no change gives 1.28. The values were 1.0 eV off, and the worst, one each of TiO₂ and ZnO, 2.5 eV. Three changes of channel on silica were 0.95 eV off, against 0.57. Six conduction edges by internal photoemission were from 0.4 eV too low to 1.4 eV too high. These figures are from before hydrogen was tethered to the anions in the melt. The channel's gap, which the barrier for electrons subtracts, is unchecked, as are the density, the permittivity and the bonds.", "properties": {}}, "caveats": ["By our own rule, a cell is partly crystallised if its cations' strongest Bragg peak is over half a perfect crystal's. Glassy ones have 0.15 to 0.4 of it, and some lie between.", "The hybrid's gaps of these glasses can miss those of real films by about 2 eV either way. Silica's is 9.9 eV against a measured 8.9 (Afanas'ev and Stesmans, 2000)."], "quench_ps": 13.8, "partly_crystallised": false, "gap_ev": {"r2scan": 2.005, "hse06": 2.62, "dielectric_dependent_pbe0": 3.122, "dielectric_dependent_pbe0_with_vibrations": 2.744}, "cations": {"Si": {"anions_around": 4.0, "median_bond_angstrom": 1.666}, "Sr": {"anions_around": 5.222, "median_bond_angstrom": 2.509}}, "largest_force_left_ev_angstrom": 0.053, "structure_from_learned_potential": {"lattice_angstrom": [[12.636, 0.0, 0.0], [0.0, 12.636, 0.0], [0.0, 0.0, 12.636]], "sites_fractional": [["Sr", 0.1683, 0.1593, 0.1204], ["Sr", 0.3081, 0.2336, 0.3556], ["Sr", 0.7056, 0.0126, 0.0045], ["O", 0.6819, 0.7834, 0.4031], ["Sr", 0.2568, 0.8828, 0.9018], ["Sr", 0.0088, 0.7462, 0.2257], ["N", 0.4287, 0.5901, 0.2348], ["O", 0.9699, 0.7507, 0.6552], ["O", 0.5689, 0.0018, 0.3206], ["Sr", 0.6675, 0.59, 0.4311], ["Si", 0.3759, 0.6231, 0.113], ["Sr", 0.0926, 0.4155, 0.0867], ["O", 0.5342, 0.4927, 0.5601], ["O", 0.7534, 0.7088, 0.2249], ["Sr", 0.7973, 0.7625, 0.0382], ["O", 0.6651, 0.064, 0.8176], ["O", 0.5295, 0.9478, 0.517], ["Sr", 0.1672, 0.5061, 0.3258], ["Sr", 0.2485, 0.0299, 0.674], ["O", 0.3918, 0.1544, 0.7466], ["O", 0.3146, 0.0565, 0.074], ["O", 0.8463, 0.3029, 0.8575], ["Sr", 0.6936, 0.4952, 0.7019], ["Sr", 0.5407, 0.4824, 0.8961], ["Sr", 0.025, 0.2681, 0.3293], ["O", 0.1795, 0.6322, 0.4945], ["Sr", 0.7297, 0.9765, 0.4473], ["Sr", 0.5922, 0.7776, 0.5857], ["O", 0.0467, 0.5675, 0.1972], ["O", 0.0644, 0.5115, 0.923], ["O", 0.9005, 0.5217, 0.7422], ["O", 0.2804, 0.5365, 0.0768], ["N", 0.7835, 0.0158, 0.6376], ["O", 0.5875, 0.3999, 0.056], ["Sr", 0.4715, 0.0965, 0.1774], ["Si", 0.4623, 0.5778, 0.6284], ["O", 0.8628, 0.6586, 0.3919], ["Si", 0.7976, 0.7617, 0.3396], ["Sr", 0.2486, 0.8951, 0.1687], ["Sr", 0.3252, 0.7093, 0.3808], ["Sr", 0.2676, 0.741, 0.6593], ["Sr", 0.1438, 0.6685, 0.0365], ["Sr", 0.1975, 0.4537, 0.5727], ["N", 0.9873, 0.8019, 0.0372], ["O", 0.3225, 0.7413, 0.1011], ["Sr", 0.5713, 0.8201, 0.2308], ["Sr", 0.4194, 0.3282, 0.6632], ["Sr", 0.2509, 0.2216, 0.8642], ["Sr", 0.8482, 0.4873, 0.9256], ["O", 0.9239, 0.3338, 0.1809], ["O", 0.3841, 0.0694, 0.4189], ["O", 0.4317, 0.6764, 0.5484], ["O", 0.829, 0.9212, 0.8341], ["O", 0.191, 0.3253, 0.2305], ["O", 0.6236, 0.8491, 0.0529], ["O", 0.1105, 0.0954, 0.2919], ["O", 0.3822, 0.3521, 0.9184], ["O", 0.0211, 0.4337, 0.4269], ["N", 0.7172, 0.6255, 0.913], ["O", 0.4644, 0.2776, 0.2556], ["O", 0.5347, 0.6234, 0.7268], ["O", 0.7392, 0.6371, 0.594], ["Sr", 0.9259, 0.5757, 0.5623], ["Si", 0.4723, 0.976, 0.4048], ["Sr", 0.9824, 0.9423, 0.6733], ["Sr", 0.5042, 0.0083, 0.7021], ["O", 0.6041, 0.1518, 0.0672], ["Sr", 0.5312, 0.2212, 0.9046], ["Sr", 0.6548, 0.2936, 0.1903], ["Sr", 0.7486, 0.2143, 0.7295], ["O", 0.2089, 0.7009, 0.84], ["Sr", 0.0217, 0.3641, 0.8015], ["Sr", 0.621, 0.5655, 0.1392], ["O", 0.3596, 0.8921, 0.7404], ["O", 0.8798, 0.0554, 0.0688], ["O", 0.6773, 0.4588, 0.2966], ["O", 0.4666, 0.6135, 0.0175], ["O", 0.1635, 0.8142, 0.3226], ["O", 0.329, 0.37, 0.474], ["O", 0.1271, 0.9923, 0.807], ["Sr", 0.9664, 0.9867, 0.216], ["Sr", 0.8995, 0.2311, 0.0233], ["O", 0.0865, 0.2519, 0.973], ["O", 0.1433, 0.9158, 0.5636], ["Sr", 0.0477, 0.7757, 0.4748], ["N", 0.0871, 0.8592, 0.0742], ["Sr", 0.3944, 0.3824, 0.1082], ["O", 0.4069, 0.878, 0.347], ["Sr", 0.7959, 0.7297, 0.7493], ["Sr", 0.4787, 0.4364, 0.3707], ["Sr", 0.0272, 0.6667, 0.8168], ["Si", 0.7363, 0.9695, 0.7528], ["N", 0.8737, 0.8703, 0.339], ["O", 0.3551, 0.5267, 0.6793], ["O", 0.5966, 0.3344, 0.7605], ["O", 0.6479, 0.8688, 0.7462], ["Sr", 0.99, 0.9698, 0.9404], ["Sr", 0.2659, 0.5055, 0.8598], ["O", 0.2007, 0.3563, 0.7388], ["Sr", 0.8829, 0.4937, 0.2797], ["Sr", 0.5535, 0.7511, 0.9008], ["Sr", 0.2101, 0.9772, 0.4034]]}, "structure_after_r2scan": {"lattice_angstrom": [[12.225, -0.008, -0.1], [-0.008, 12.993, -0.267], [-0.1, -0.267, 12.524]], "sites_fractional": [["Sr", 0.162, 0.154, 0.1104], ["Sr", 0.2985, 0.23, 0.3461], ["Sr", 0.7103, 0.0126, 0.0113], ["O", 0.6771, 0.7883, 0.4026], ["Sr", 0.2591, 0.8967, 0.9154], ["Sr", 0.0081, 0.7463, 0.2266], ["N", 0.4412, 0.5743, 0.2465], ["O", 0.9672, 0.7407, 0.661], ["O", 0.5682, 0.9973, 0.3159], ["Sr", 0.6447, 0.6022, 0.4208], ["Si", 0.3811, 0.6136, 0.1307], ["Sr", 0.0893, 0.4173, 0.081], ["O", 0.5294, 0.4913, 0.5579], ["O", 0.7487, 0.7102, 0.2232], ["Sr", 0.7944, 0.7664, 0.04], ["O", 0.6708, 0.0608, 0.8243], ["O", 0.5237, 0.9605, 0.518], ["Sr", 0.1796, 0.4986, 0.3183], ["Sr", 0.242, 0.0255, 0.6839], ["O", 0.3836, 0.1581, 0.7355], ["O", 0.3132, 0.0429, 0.0736], ["O", 0.8406, 0.2994, 0.8445], ["Sr", 0.6991, 0.4683, 0.6686], ["Sr", 0.5487, 0.4945, 0.888], ["Sr", 0.0106, 0.2721, 0.3239], ["O", 0.1817, 0.6347, 0.489], ["Sr", 0.7332, 0.983, 0.4459], ["Sr", 0.5947, 0.7955, 0.5826], ["O", 0.0504, 0.5703, 0.1971], ["O", 0.0649, 0.5103, 0.9182], ["O", 0.8939, 0.5201, 0.738], ["O", 0.2806, 0.5321, 0.0886], ["N", 0.7745, 0.9876, 0.6424], ["O", 0.6105, 0.3978, 0.0402], ["Sr", 0.4798, 0.0999, 0.1752], ["Si", 0.4663, 0.582, 0.6293], ["O", 0.8656, 0.668, 0.391], ["Si", 0.7955, 0.7652, 0.3403], ["Sr", 0.2555, 0.8954, 0.1821], ["Sr", 0.3238, 0.7118, 0.3784], ["Sr", 0.2672, 0.7438, 0.6663], ["Sr", 0.1525, 0.6694, 0.0417], ["Sr", 0.1921, 0.4613, 0.5671], ["N", 0.9916, 0.8007, 0.0414], ["O", 0.3286, 0.73, 0.1427], ["Sr", 0.5636, 0.819, 0.2279], ["Sr", 0.4119, 0.3303, 0.6602], ["Sr", 0.2531, 0.2362, 0.8566], ["Sr", 0.8399, 0.4816, 0.9252], ["O", 0.9049, 0.3427, 0.1671], ["O", 0.378, 0.07, 0.4014], ["O", 0.4414, 0.6789, 0.5507], ["O", 0.8264, 0.911, 0.8455], ["O", 0.1857, 0.3217, 0.2188], ["O", 0.6167, 0.8567, 0.0528], ["O", 0.1167, 0.1031, 0.2907], ["O", 0.3898, 0.36, 0.9133], ["O", 0.024, 0.4391, 0.4173], ["N", 0.7159, 0.6247, 0.9259], ["O", 0.4644, 0.2752, 0.2472], ["O", 0.5444, 0.6209, 0.7317], ["O", 0.7323, 0.629, 0.5844], ["Sr", 0.9214, 0.5782, 0.5577], ["Si", 0.4688, 0.9783, 0.4006], ["Sr", 0.9741, 0.9276, 0.6792], ["Sr", 0.5025, 0.0152, 0.7083], ["O", 0.6201, 0.1598, 0.0685], ["Sr", 0.5596, 0.2447, 0.9096], ["Sr", 0.6815, 0.3015, 0.1886], ["Sr", 0.7517, 0.1963, 0.712], ["O", 0.2122, 0.7034, 0.8498], ["Sr", 0.0157, 0.367, 0.7872], ["Sr", 0.6311, 0.5618, 0.1379], ["O", 0.3615, 0.8951, 0.7519], ["O", 0.8962, 0.0635, 0.0747], ["O", 0.6831, 0.4638, 0.2972], ["O", 0.4658, 0.612, 0.027], ["O", 0.1577, 0.8261, 0.3299], ["O", 0.3196, 0.3715, 0.4644], ["O", 0.1237, 0.9899, 0.8178], ["Sr", 0.9717, 0.9846, 0.2237], ["Sr", 0.8962, 0.2292, 0.009], ["O", 0.0872, 0.2576, 0.9659], ["O", 0.1442, 0.9043, 0.5736], ["Sr", 0.0452, 0.771, 0.4758], ["N", 0.0947, 0.8535, 0.0782], ["Sr", 0.4037, 0.3834, 0.105], ["O", 0.4045, 0.8756, 0.35], ["Sr", 0.7758, 0.7085, 0.7528], ["Sr", 0.4847, 0.4218, 0.3719], ["Sr", 0.0222, 0.6649, 0.824], ["Si", 0.7316, 0.9565, 0.7634], ["N", 0.8731, 0.871, 0.3372], ["O", 0.3528, 0.5388, 0.6789], ["O", 0.5988, 0.3325, 0.746], ["O", 0.6359, 0.8635, 0.7624], ["Sr", 0.9898, 0.9596, 0.9473], ["Sr", 0.2668, 0.5097, 0.8593], ["O", 0.2041, 0.3665, 0.7335], ["Sr", 0.8871, 0.5011, 0.2828], ["Sr", 0.5411, 0.7539, 0.9036], ["Sr", 0.1978, 0.9846, 0.4164]]}, "run_times": ["r²SCAN and HSE06 on the channel in our DFT code, 2 runs (3 to 12 atoms): 22 to 28 s each on 16 vCPUs (AMD EPYC, Intel Xeon).", "melt, quench and vibrations of the glass with PET-MAD, 6 runs (102 atoms): 2,215 to 2,663 s each on 4 vCPUs (AMD EPYC).", "r²SCAN relaxation of the glass in our DFT code, 5 runs (102 atoms): 178 to 888 s each on 16 vCPUs (AMD EPYC, Intel Xeon).", "levels of the glass in our DFT code, once with HSE06 and twice with dielectric-dependent PBE0, 5 runs (102 atoms): 378 to 586 s each on 16 vCPUs (AMD EPYC, Intel Xeon).", "r²SCAN relaxation of the glass in our DFT code, with no result: 641 s on 16 vCPUs (AMD EPYC).", "melt and quench of the film with PET-MAD, 16 runs (125 atoms): 1,751 to 2,594 s each on 4 vCPUs (AMD EPYC).", "relaxation of the sheet on the film with PET-MAD and D3, 16 runs (161 atoms): 197 to 983 s each on 4 vCPUs (AMD EPYC, Intel Xeon).", "r²SCAN+rVV10 relaxation of the stack in our DFT code, 16 runs (161 atoms): 87 to 239 s each on 16 vCPUs (AMD EPYC, Intel Xeon)."]}